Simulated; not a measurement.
{"title": "A matched pair for the selective deposition of Mo: MoO₂Br₂, with SiMe₂(NMe₂)₂ as the inhibitor, on Mo(110) and on Si₃N₄", "precursor": "MoO₂Br₂ [dibromodioxomolybdenum]", "inhibitor": "SiMe₂(NMe₂)₂ [bis(dimethylamino)dimethylsilane]", "co-reactant": "H₂ [hydrogen]", "series": ["Selective deposition: each precursor, after SiMe₂(NMe₂)₂ [bis(dimethylamino)dimethylsilane], on two surfaces. The first is bare Mo(110), and the second is amorphous Si₃N₄ with 4.3 NH₂ and 4.3 NH per nm²", "Selective deposition: MoO₂Br₂ [dibromodioxomolybdenum], after each inhibitor, on two surfaces. The first is bare Mo(110), and the second is amorphous Si₃N₄ with 4.3 NH₂ and 4.3 NH per nm²"], "method": "Plane-wave PAW DFT, on periodic slabs. Learned potentials quenched any glass and proposed the poses and paths, and r²SCAN+rVV10 refined the lowest, so it gives the structures, bond lengths and charges. The other functionals' energies are single points on those structures, with hybrids only where the slab has a gap. A lower pose or path may exist, and only a few sorts of first reaction were searched. On a layer those were up to three sorts at what is left of the surface, and one attack on the inhibitor.", "known_errors": "Such calculations failed our test of whether they predict a measured selectivity. A kinetic rule, which we fixed beforehand, turned their energies into a call of growth on one surface, on the other, or with no selectivity. It was right for 22 of 50 published cases (44%), where always saying “no selectivity” is right for 25. Of the 25 selective cases it got 6 and had 3 backwards, and it called 9 of the other 25 selective. Where all the functionals agreed it was right for 19 of 38. On 24 further cases it got 11, as does that same guess. This tests the slabs, the energies and that rule together, and says nothing of any one energy's accuracy. The simpler comparisons of rates that are given here weren't tested themselves, and neither they nor the methods' agreement should be read as a forecast of whether or where a film grows. Each surface is one small, ideal patch, which is taken to stay as it is. A rate is that of the most reactive site that was found, however scarce, so a face with few such sites can seem as reactive as one with many. Steps, grain boundaries, dirt, later reactions, the precursor's decomposition in the gas and the growth of nuclei are left out, so a ratio of first steps' rates isn't a film's selectivity. This method's transition states missed our check against measurements: r²SCAN+rVV10 put 18 of 19, mostly of small molecules on silicon and metals, lower against the gas than experiments do, and was off by 0.38 eV on average (76% of their mean size, or 3.7 decades in a rate at 250 °C), and rev-vdW-DF2 by 0.30 eV (59%). A second check judged r²SCAN+rVV10's mean errors by pass marks that we fixed beforehand. Its measurements are mostly of small molecules, and its desorptions mostly of weakly bound ones, near 200 K. The 55 free-energy barriers to desorption from metals were 22% off, mostly too high, which passes, but is no better than guessing one value for all (rev-vdW-DF2 was 30% off, mostly too low, and misses). Without Au and Ag r²SCAN+rVV10's error is 32%, which would miss. The 31 on bare oxides and graphite were 18% off, which passes (rev-vdW-DF2 was 29% off, and misses). The 20 prefactors of desorption were 1.5 decades off, mostly too high, which only just passes, but is no better than guessing one value for all. The 16 free-energy barriers to a first reaction on metals were 26% off, mostly too low, which misses (rev-vdW-DF2 was 26% off, mostly too low, and misses). The 14 free-energy barriers to a layer's decomposition on metals were 51% off, mostly too high, which misses, and is no better than guessing one value for all (rev-vdW-DF2 was 50% off, and misses). The worst was four times too high, in a perfect layer that left its fragments no free site, and 3 more layers gave no value. The 10 chances that a precursor reacts at a collision were 4.2 decades off, too high in 8, which misses, and is no better than guessing one value for all (rev-vdW-DF2 was 4.0 decades off, too high in 8, and misses). About half of those references are our estimates from the dose that saturates a face, whereas the calculation is for its best site. The 12 chances that H₂ or CH₄ reacts at a collision with a metal were 1.6 decades off, too high in 12, which passes (rev-vdW-DF2 was 1.0 decades off, too high in 10, and passes). The 43 full layers' densities were 27% off, which misses. On metals the outcome was right for 42 of 43 molecules that react on heating, and 18 of 27 that leave whole, which misses. Another 5 of its slowest cases hadn't ended. No rate was checked for a precursor of Mo, Ru or Hf, on a native oxide, or for any precursor on a layer. The Si₃N₄ slab isn't in its lowest form. The values here count from the slab as it was prepared, unless they say otherwise.", "definitions": "Energies are electronic ones, in eV, with no zero-point term. A binding energy, a top and a reaction energy count from the surface and the molecule apart, and are negative where they lie lower. A reaction's top is its highest saddle, or what stands in for one, and its products may lie higher still. Its barrier is that top above the whole molecule's bound state, as it's given. No barrier was searched between that state and the gas or a path's start, so the desorption barrier is taken as the binding's size. A reaction's values are those of the site where its path was followed, and its product may lie lower at another. A table of the fastest reaction's rates takes each method's own fastest at each temperature. But on a layer each reaction's way in from the gas was followed too, and gives the top where it's the harder step. A layer's loss counts from the intact layer, with any co-reactant apart. It's that of one of the better-held molecules, so a weaker one may go sooner, and the last ones later. A method that has no value for it is given r²SCAN+rVV10's in the fates. Those and the uptakes are a freshly dosed layer's, before any co-reactant. A star marks what is bound to the surface, and ·H a molecule or ligand that has taken up a hydrogen.", "rates": {"about": "Rates are by transition-state theory, from each named method's energies on r²SCAN+rVV10's structures, with a value for each temperature. The spread is the range of the methods' logarithms. rev-vdW-DF2 and optB88-vdW are close kin, so their agreement shows little. Gases are ideal, with their translation, rigid rotation, symmetry number and spin. Calculated vibrations are r²SCAN+rVV10's harmonic ones, of the whole molecule and of the surface's light atoms that it engages. A small imaginary one counts as real, and any under 50 cm⁻¹ is raised to that. Vibrations from the clean face are r²SCAN+rVV10's harmonic ones for the same sort of state without the inhibitor, so they leave out any entropy that crowding takes. Estimated vibrations come from a rule of ours, which turns a gas's rigid motions into soft vibrations and is fitted to calculated ones, so their prefactors are only typical ones. On 919 calculated states, most of them outside that fit, it misses the free energy's thermal part by 12% on average (about 13-fold in a rate at 280 °C), and by far more with bulky ligands, so it's shifted to match a like calculated state where there is one. Every site is taken to cover 0.2 nm², to match the calculated one, to ignore its neighbours and to trap each molecule that strikes it while it's empty. Desorption follows from that by detailed balance. “At once” marks a constant over kT/h, about 10¹³ s⁻¹, where this theory fails and no spread is given. A reaction's rate is how fast an unreacted site is converted for good, if that were its only reaction. A product can fall back until its by-product leaves, or until a further step uses it up, which is assumed to take a second. Only the time that a site spends unreacted is counted, unless a reaction's note says otherwise, so a rate can exceed that step's. A reaction with no barrier, whose product lies below the bound molecule, is taken straight from the gas, with no wait as that molecule, so its rate is an upper limit. A layer's group that leaves as a molecule counts as lost only once it's in the gas. An H atom that splits off an arriving molecule on a metal is assumed not to return. The rate includes the wait for a molecule, so it can't exceed the collisions, and methods that all reach that limit may still differ on the barrier. Tunnelling, other conformers and a weakly bound molecule's free gliding are left out, so the spread isn't the whole error. These are single steps on an ideal face, and not rates of growth.", "celsius": [250, 400, 550], "pressures_Pa": {"precursor": 10, "inhibitor": 100, "co-reactant": 100}}, "surfaces": {"Mo(110)": {"is": "bare Mo(110)", "work_function_eV": {"r²SCAN+rVV10": 4.74}}, "Si₃N₄": {"is": "amorphous Si₃N₄ with 4.3 NH₂ and 4.3 NH per nm²", "note": "This is one patch of 1.2 nm² of one glass, whose sites differ from each other and from other patches'. Its top has tetrahedra that share an edge, which may be unusually reactive.", "slab's_band_edges_from_the_vacuum_eV": {"r²SCAN+rVV10": {"highest_filled": -4.53, "lowest_empty": -0.76}, "HSE06-D3(BJ)": {"highest_filled": -5.15, "lowest_empty": -0.75}}}}, "precursor_on_the_clean_surfaces": {"Mo(110)": {"cell": "1.12 nm², 64 atoms before the gas, 3×3 k-points and 540 eV", "doubts": ["Some of these results are doubtful; see the notes after them."], "whole_molecule": {"held_by": "4 bonds between its Mo and the face's Mo, 5 bonds between its O and the face's Mo and 5 bonds between its Br and the face's Mo", "shortest_distances_Å": {"its Mo to the face's Mo": 2.29, "its O to the face's Mo": 2.05, "its Br to the face's Mo": 2.72}, "its_most_stretched_bond": "Mo–O, by 23%", "bader_charge_of_the_bound_molecule_e": -2.35, "binding_energy_eV": {"r²SCAN+rVV10": -5.66, "rev-vdW-DF2": -5.09, "optB88-vdW": -5.04, "spread": "0.62 eV (11%)"}, "vibrations": "calculated", "desorption": {"log10_prefactor_per_second_at_400_C": 18.0, "log10_rate_constant_per_second": {"r²SCAN+rVV10": [-35.5, -23.5, -16.0], "rev-vdW-DF2": [-30.0, -19.3, -12.5], "optB88-vdW": [-29.5, -18.9, -12.2], "spread": [6.0, 4.6, 3.8]}}}, "fastest_reaction_by_r²SCAN+rVV10_at_400_C": {"equation": "MoO₂Br₂ → MoBr* + O* + O* + Br*, in which further bonds part too", "doubts": ["Some of these results are doubtful; see the notes after them."], "sort": "scission of its Mo–Br bond", "bader_charge_of_the_gas's_atoms_at_its_end_e": -2.98, "reaction_energy_eV": {"r²SCAN+rVV10": -6.62, "rev-vdW-DF2": -5.99, "optB88-vdW": -5.91, "spread": "0.71 eV (11%)"}, "vibrations": "calculated", "notes_on_the_results": {"doubts": ["No barrier was found on the path to its product, so its rate is an upper limit.", "Bonds other than its own changed too, and the energies include that.", "Its reaction energy is that of a lower form of the product, to which no way was calculated."]}}, "other_reactions": [{"equation": "MoO₂Br₂ → MoOBr₂* + O*", "doubts": ["Some of these results are doubtful; see the notes after them."], "r²SCAN+rVV10": {"reaction_energy_eV": -6.07}, "notes_on_the_results": {"doubts": ["At 400 °C its product mostly falls back.", "Its saddle is DFT's version of a proposed path's top, and wasn't joined to the reactants and the product, so a higher one may lie on the way."]}}], "notes_on_the_results": {"doubts": ["The bound molecule has a bond far longer than in the gas (Mo–O, by 23%), so it's only loosely called whole."]}}, "Si₃N₄": {"cell": "1.16 nm², 105 atoms before the gas, 1×1 k-points and 540 eV", "whole_molecule": {"held_by": "1 bond between its Mo and the face's N and 2 hydrogen bonds between its O and the face's H", "shortest_distances_Å": {"its Mo to the face's N": 2.26, "its O to the face's H": 2.25}, "its_most_stretched_bond": "Mo–Br, by 6%", "bader_charge_of_the_bound_molecule_e": -0.24, "binding_energy_eV": {"r²SCAN+rVV10": -1.52, "rev-vdW-DF2": -1.35, "optB88-vdW": -1.52, "HSE06-D3(BJ)": -1.79, "spread": "0.44 eV (29%)"}, "vibrations": "calculated", "desorption": {"log10_prefactor_per_second_at_400_C": 17.8, "log10_rate_constant_per_second": {"r²SCAN+rVV10": [4.6, 7.6, 9.4], "rev-vdW-DF2": [6.3, 8.9, 10.5], "optB88-vdW": [4.6, 7.5, 9.4], "HSE06-D3(BJ)": [2.0, 5.5, 7.7], "spread": [4.3, 3.4, 2.8]}}}, "fastest_reaction_by_r²SCAN+rVV10_at_400_C": {"equation": "N–H* + MoO₂Br₂ → N–MoO₂Br* + HBr (one of its paths)", "sort": "exchange of its Br with the face's N–H", "lengths_at_its_top_Å": {"N–H, parting": 2.17, "Mo–Br, parting": 4.52, "Mo–N, forming": 2.0}, "reaction_energy_with_the_by_product_in_the_gas_eV": {"r²SCAN+rVV10": -0.35, "rev-vdW-DF2": -0.3, "optB88-vdW": -0.39, "HSE06-D3(BJ)": -0.64, "ωB97M-V": -0.5, "spread": "0.34 eV (97%)"}, "desorption_barrier_of_the_by_product_eV": {"r²SCAN+rVV10": 1.13, "rev-vdW-DF2": 1.03, "optB88-vdW": 1.08, "HSE06-D3(BJ)": 1.24, "ωB97M-V": 1.05, "spread": "0.21 eV (19%)"}, "vibrations": "calculated", "log10_prefactor_per_second_at_400_C": 13.8, "notes_on_the_results": {"doubts": ["Bonds other than its own changed too, and the energies include that.", "At its path's end the HBr has given its proton to another atom, so its desorption energy includes its forming again."]}}, "other_reactions": [{"equation": "N–H* + MoO₂Br₂ → N–MoOBr₂(OH)*", "no_result": "DFT followed it, but its top, its product or its rate was unsound, so its values are left out. As calculated it wasn't clearly faster than those that are given, though it might be."}, {"equation": "N–H* + MoO₂Br₂ → N–MoO₂Br* + HBr (one of its paths)", "r²SCAN+rVV10": {"reaction_energy_with_the_by_product_in_the_gas_eV": -0.06, "the_same_with_the_product_settled_to_a_lower_form_which_the_rates_do_not_use_eV": -0.19}, "notes_on_the_results": {"doubts": ["At its path's end the HBr has given its proton to another atom, so its desorption energy includes its forming again."]}}, {"equation": "MoO₂Br₂ → MoO₂Br₂*, with new covalent bonds", "doubts": ["Some of these results are doubtful; see the notes after them."], "r²SCAN+rVV10": {"reaction_energy_eV": -1.52}, "notes_on_the_results": {"doubts": ["At 400 °C its product mostly falls back.", "Its reaction energy is that of a lower form of the product, to which no way was calculated."]}}]}}, "inhibitor_on_the_clean_surfaces": {"Mo(110)": {"cell": "1.12 nm², 64 atoms before the gas, 3×3 k-points and 510 eV", "doubts": ["Some of these results are doubtful; see the notes after them."], "whole_molecule": {"held_by": "2 bonds between its N and the face's Mo, 2 bonds between its Si and the face's Mo and 2 bonds between its C and the face's Mo", "shortest_distances_Å": {"its N to the face's Mo": 2.25, "its Si to the face's Mo": 2.76, "its C to the face's Mo": 2.63}, "its_most_stretched_bond": "Si–N, by 16%", "bader_charge_of_the_bound_molecule_e": -0.75, "binding_energy_eV": {"r²SCAN+rVV10": -1.84, "rev-vdW-DF2": -1.55, "optB88-vdW": -1.46, "spread": "0.38 eV (21%)"}, "vibrations": "calculated", "desorption": {"log10_prefactor_per_second_at_400_C": 21.1, "log10_rate_constant_per_second": {"r²SCAN+rVV10": [3.5, 7.4, 9.9], "rev-vdW-DF2": [6.2, 9.6, 11.7], "optB88-vdW": [7.1, 10.3, 12.2], "spread": [3.6, 2.9, 2.3]}}}, "fastest_reaction_by_r²SCAN+rVV10_at_400_C": {"equation": "SiMe₂(NMe₂)₂ → C₆H₁₇N₂Si* + H*, by C–H scission", "doubts": ["Some of these results are doubtful; see the notes after them."], "sort": "scission of one of its C–H bonds", "lengths_at_its_top_Å": {"C–H, parting": 1.44}, "bader_charge_of_the_gas's_atoms_at_its_end_e": -1.15, "reaction_energy_eV": {"r²SCAN+rVV10": -2.79, "rev-vdW-DF2": -2.43, "optB88-vdW": -2.37, "spread": "0.42 eV (15%)"}, "vibrations": "calculated and estimated", "log10_prefactor_per_second_at_400_C": 13.3, "notes_on_the_results": {"doubts": ["Its reaction energy is that of a lower form of the product, to which no way was calculated."]}}, "other_reactions": [{"equation": "SiMe₂(NMe₂)₂ → SiMe₂(NMe₂)* + NMe₂*", "doubts": ["Some of these results are doubtful; see the notes after them."], "r²SCAN+rVV10": {"reaction_energy_eV": -2.49}, "notes_on_the_results": {"doubts": ["At 400 °C its product mostly falls back.", "On its path the molecule comes near its periodic image, so the values include that contact."]}}], "notes_on_the_results": {"doubts": ["The bound molecule comes within 3.0 Å of its periodic image, so its energy includes that contact."]}}, "Si₃N₄": {"cell": "1.16 nm², 105 atoms before the gas, 1×1 k-points and 510 eV", "whole_molecule": {"held_by": "1 hydrogen bond between its N and the face's H", "shortest_distances_Å": {"its N to the face's H": 2.31}, "bader_charge_of_the_bound_molecule_e": 0.0, "binding_energy_eV": {"r²SCAN+rVV10": -0.75, "rev-vdW-DF2": -0.66, "optB88-vdW": -0.92, "HSE06-D3(BJ)": -0.81, "ωB97M-V": -0.87, "spread": "0.26 eV (35%)"}, "vibrations": "calculated", "desorption": {"log10_rate_constant_per_second": {"r²SCAN+rVV10": [12.0, "at once", "at once"], "rev-vdW-DF2": [12.9, "at once", "at once"], "optB88-vdW": [10.4, 12.1, 13.2], "HSE06-D3(BJ)": [11.5, 12.9, "at once"], "ωB97M-V": [11.0, 12.5, "at once"], "spread": [2.5, null, null]}}}, "fastest_reaction_by_r²SCAN+rVV10_at_400_C": {"equation": "N–H* + SiMe₂(NMe₂)₂ → N–SiMe₂(NMe₂)* + HNMe₂", "sort": "exchange of its NMe₂ with the face's N–H", "lengths_at_its_top_Å": {"N–H, parting": 1.69, "H–N, forming": 1.07, "Si–N, forming": 2.45}, "reaction_energy_with_the_by_product_in_the_gas_eV": {"r²SCAN+rVV10": -0.47, "rev-vdW-DF2": -0.41, "optB88-vdW": -0.56, "HSE06-D3(BJ)": -0.62, "ωB97M-V": -0.55, "spread": "0.21 eV (45%)"}, "desorption_barrier_of_the_by_product_eV": {"r²SCAN+rVV10": 0.43, "rev-vdW-DF2": 0.41, "optB88-vdW": 0.52, "HSE06-D3(BJ)": 0.48, "ωB97M-V": 0.45, "spread": "0.11 eV (26%)"}, "vibrations": "calculated", "log10_prefactor_per_second_at_400_C": 11.3}}}, "inhibitor_layers": {"Mo(110)": {"form": "a layer of SiC₆H₁₇N₂ from SiMe₂(NMe₂)₂, held by C–Mo and N–Mo bonds (SiMe₂(NMe₂)₂ → SiC₆H₁₇N₂* + ½ H₂)", "doubts": ["Some of these results are doubtful; see the notes after them."], "molecules_in_the_cell": 3, "molecules_per_nm2": 2.0, "height_Å": 5.6, "bonds_to_the_face": {"C–Mo": {"for_each_molecule": 2.3, "mean_Å": 2.39}, "N–Mo": {"for_each_molecule": 1.7, "mean_Å": 2.5}}, "share_of_the_face_hidden_from_above": 0.94, "widest_opening_from_above_Å": 1.3, "widest_opening_with_one_missing_Å": 5.2, "energy_of_adding_the_first_eV": {"r²SCAN+rVV10": -2.08, "rev-vdW-DF2": -1.85, "optB88-vdW": -1.8, "spread": "0.28 eV (13%)"}, "loss_by_heat": {"equation": "C₆H₁₇N₂Si* → CH₂* + C₅H₁₅N₂Si*", "doubts": ["Only the scission of one of each molecule's Si–C bonds was searched. Its other bonds may part far sooner.", "Some of these results are doubtful; see the notes after them."], "reaction_energy_eV": {"r²SCAN+rVV10": -0.36, "rev-vdW-DF2": -0.3, "optB88-vdW": -0.18, "spread": "0.18 eV (50%)"}, "vibrations": "calculated and estimated", "log10_rate_of_crossing_its_top_per_molecule_per_second": {"r²SCAN+rVV10": [10.7, 11.2, 11.5], "rev-vdW-DF2": [11.1, 11.5, 11.7], "optB88-vdW": [10.3, 10.9, 11.2], "spread": [0.8, 0.6, 0.5]}, "notes_on_the_results": {"doubts": ["By r²SCAN+rVV10 at 400 °C its product mostly falls back, so its rate of crossing is an upper limit on its decomposing by this path.", "In C₆H₁₇N₂Si* → CH₂* + C₅H₁₅N₂Si* nothing was followed to the gas. Its products lie where the path ended, which may be far above their lowest places. So the molecule may decompose nearly as fast as it crosses that top."]}}, "notes_on_the_results": {"doubts": ["The program warned of the cell with 4 molecules (density in vacuum)."]}}, "Si₃N₄": {"no_layer": "No layer was built, since by r²SCAN+rVV10 the whole molecule leaves within a second even at 100 °C, and no reaction that was found would leave a lasting product within an hour at 1 kPa and up to 400 °C."}}, "precursor_on_a_full_layer": {"Mo(110)": {"note": "These take the layer as given, though r²SCAN+rVV10 doesn't show it to stay at 250 or 400 or 550 °C.", "cell": "1.54 nm², with 166 atoms in the slab and its layer, 2×2 k-points and a cutoff of 540 eV", "doubts": ["Some of these results are doubtful; see the notes after them."], "not_searched": ["No further reaction was searched, since in the learned potential the precursor reacts freely with the face itself."], "whole_molecule": {"held_by": "the charge that it has traded with the surface, with no bond or hydrogen bond, going by distances", "shortest_distances_Å": {"its Mo to an inhibitor's H": 2.86}, "height_of_its_Mo_above_the_undisturbed_layer's_highest_heavy_atom_Å": 0.4, "bader_charge_of_the_bound_molecule_e": -0.85, "binding_energy_eV": {"r²SCAN+rVV10": -1.56, "rev-vdW-DF2": -1.24, "optB88-vdW": -1.48, "spread": "0.32 eV (21%)"}, "vibrations": "estimated", "desorption": {"log10_prefactor_per_second_at_400_C": 17.0, "log10_rate_constant_per_second": {"r²SCAN+rVV10": [3.3, 6.4, 8.3], "rev-vdW-DF2": [6.4, 8.8, 10.3], "optB88-vdW": [4.1, 7.0, 8.8], "spread": [3.1, 2.4, 2.0]}}}, "notes_on_the_results": {"doubts": ["The whole precursor binds more strongly once it has entered between the inhibitors, which is listed as a reaction.", "The bound precursor is partly or wholly an ion, with no bond to the face or the layer. Such ions repel, so this binding holds only for about one to a cell, and doesn't show that they would fill the sites. No hybrid checked that transfer of charge, which semilocal functionals tend to overstate."]}}}, "precursor_on_a_layer_with_one_molecule_missing": {"Mo(110)": {"note": "These take the layer as given, though r²SCAN+rVV10 doesn't show it to stay at 250 or 400 or 550 °C.", "cell": "1.54 nm², with 140 atoms in the slab and its layer, 2×2 k-points and a cutoff of 540 eV", "not_searched": ["No further reaction was searched, since in the learned potential the precursor reacts freely with the face itself."], "whole_molecule": {"held_by": "bonding of its Mo to the face's Mo, bonding of its O to the face's Mo and bonding of its Br to the face's Mo", "shortest_distances_Å": {"its O to the face's Mo": 2.07, "its Mo to the face's Mo": 2.34}, "height_of_its_Mo_above_the_undisturbed_layer's_highest_heavy_atom_Å": -2.8, "bader_charge_of_the_bound_molecule_e": -2.44, "binding_energy_eV": {"r²SCAN+rVV10": -5.97, "rev-vdW-DF2": -5.43, "optB88-vdW": -5.55, "spread": "0.54 eV (9%)"}, "vibrations": "estimated", "desorption": {"log10_prefactor_per_second_at_400_C": 18.2, "log10_rate_constant_per_second": {"r²SCAN+rVV10": [-38.2, -25.6, -17.6], "rev-vdW-DF2": [-33.0, -21.6, -14.3], "optB88-vdW": [-34.2, -22.5, -15.1], "spread": [5.2, 4.0, 3.3]}}}, "fastest_reaction_by_r²SCAN+rVV10_at_400_C": {"equation": "MoO₂Br₂ → MoO₂Br* + Br*", "doubts": ["Some of these results are doubtful; see the notes after them."], "sort": "scission of its Mo–Br bond", "lengths_at_its_top_Å": {"Mo–Br, parting": 2.83}, "reaction_energy_eV": {"r²SCAN+rVV10": -6.3, "rev-vdW-DF2": -5.63, "optB88-vdW": -5.67, "spread": "0.67 eV (11%)"}, "vibrations": "from the clean face and estimated", "log10_prefactor_per_second_at_400_C": 13.2, "notes_on_the_results": {"doubts": ["By r²SCAN+rVV10 at 400 °C its product mostly falls back, so its rate rests on the assumed further step, and would be higher if that is quicker, as when its parts move apart on the metal or one of them desorbs.", "Its saddle wasn't followed down to the reactants and the products.", "Other bonds changed too, or an inhibitor was pushed up, and the energies include that."]}}}}, "comparison": {"about": "These are calculated steps on ideal slabs, and no forecast of whether or where a film grows, even where the methods agree. A rule that we built on such steps called 22 of 50 published cases of selective deposition rightly (44%), where always saying “no selectivity” gets 25. What follows comes from the same states as the rates above. The precursor's uptake is how often an empty site gains it for at least a second. Where the bound molecule stays that long, every collision is assumed to count, less any that a calculated saddle before that state turns back. Otherwise it's the collisions times the chance of its likeliest reaction that leaves its central atom there. It has a range where a product can fall back or carry that atom off, or where the whole molecule, if it ignored its neighbours, would fill most sites but leaves within a second, as the further step that uses that state up takes a second or no time. Where r²SCAN+rVV10 has a by-product leave within that second, its calculated exit is the further step, and gives no range. By our own criterion the inhibitor stays where a lone molecule takes the layer's form within 100 s at 100 Pa, and then can't return to the gas within a second. A form that loses an H to a metal, or an acidic one to a bare metallic nitride's N or a metal's adsorbed O (whose hop to the metal is assumed), stays instead unless it's over 0.2 eV uphill in free energy, with that H adsorbed or gone as H₂ at 0.1 Pa, and always where we lack the H's energy. The layer is then taken to be complete, unless heat removes one of its molecules, or takes one over the top of a scission on a metal (other than a β hydrogen's), within a second, which may only thin it, and the precursor then has no rate. Nor has it where a form that wouldn't last crosses such a top, or loses one of two fragments other than H, sooner than it returns to the gas. Otherwise, where no form stays the surface is taken to be clean, though a few molecules may still break there, and where only another form does, whose layer wasn't calculated, the precursor has no rate. A layer is full by our own cut-off on what a further molecule gains, and a missing molecule's site is as it was before the inhibitor came. Further bonds, cross-links and reactions of a molecule's leftover ligands are left out, and only a few sorts of loss were searched. A form that has given off a by-product is assumed not to return, though on a hydroxylated oxide it might, by taking a neighbouring OH's proton.", "the_inhibitor's_fate": {"Mo(110)": {"note": "These leave out a possible way of decomposing, which wasn't searched.", "r²SCAN+rVV10": ["thins or decomposes", "thins or decomposes", "thins or decomposes"], "rev-vdW-DF2": ["thins or decomposes", "thins or decomposes", "thins or decomposes"], "optB88-vdW": ["thins or decomposes", "thins or decomposes", "thins or decomposes"]}, "Si₃N₄": {"r²SCAN+rVV10": ["reacts too slowly to stay", "reacts too slowly to stay", "reacts too slowly to stay"], "rev-vdW-DF2": ["reacts too slowly to stay", "reacts too slowly to stay", "reacts too slowly to stay"], "optB88-vdW": ["reacts too slowly to stay", "reacts too slowly to stay", "reacts too slowly to stay"], "HSE06-D3(BJ)": ["reacts too slowly to stay", "reacts too slowly to stay", "reacts too slowly to stay"], "ωB97M-V": ["reacts too slowly to stay", "reacts too slowly to stay", "reacts too slowly to stay"]}}, "log10_of_the_precursor's_uptake_on_Mo(110)_over_that_on_Si₃N₄": {"without the inhibitor": {"r²SCAN+rVV10": [0.0, 0.0, 0.2], "rev-vdW-DF2": [0.0, 0.1, 0.3], "optB88-vdW": [0.0, 0.0, 0.1], "spread": [0.0, 0.1, 0.2]}}, "at_400_C": {"the inhibitor": "By r²SCAN+rVV10, on Mo(110) the inhibitor thins or decomposes, and on Si₃N₄ it reacts too slowly to stay. On Mo(110) heat breaks up a better-held molecule of the layer in very roughly 10^-11 s (C₆H₁₇N₂Si* → CH₂* + C₅H₁₅N₂Si*, -0.4 eV), though its fragments may rejoin. What that leaves can differ from the calculated gap.", "without the inhibitor": "By r²SCAN+rVV10, on Mo(110) the precursor binds by 5.7 eV and stays, and is assumed to be taken up at every collision, which is an upper limit, as any barrier on its way in is left out. On Mo(110) its bound state already has a bond far longer than in the gas, and so is partly reacted. On Si₃N₄ the precursor is taken up by reacting (N–H* + MoO₂Br₂ → N–MoO₂Br* + HBr (one of its paths)), at about 10^4 s⁻¹. Its calculated uptake is within tenfold on the two by all 3 methods. It's over 1 s⁻¹ on both by all 3 methods."}}, "run_times": {"about": "Measured hours of all the calculations that this pair draws on, most of which other records share. A card is a GPU.", "programs": ["dft", "dft", "PET-MAD-S 1.6.0", "simple-dftd3 1.7"], "r²SCAN+rVV10": {"core_hours": 1279.11, "card_hours": 1.34}, "rev-vdW-DF2": {"core_hours": 120.31}, "optB88-vdW": {"core_hours": 116.96}, "HSE06-D3(BJ)": {"core_hours": 5.5, "card_hours": 0.09}, "ωB97M-V": {"core_hours": 8.01, "card_hours": 0.1}, "searches, and other runs": {"core_hours": 388.18, "card_hours": 0.15}}}